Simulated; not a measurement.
{"formula": "Zr2P", "space_group": "Cmmm", "property": "orbital make-up of the electronic states", "method": {"name": "r²SCAN, with Löwdin's projections of the states", "program": "our DFT code", "known_error": "In our tests on 61 crystals, our DFT code and VASP agreed within 0.05 eV on a centre and 1 point on a share nine times in ten, but another choice of orbitals often changes a share by 10 to 60% of itself, and typically moves a centre by 0.1 eV, or by 0.3 for an early metal's d and 0.7 for a metal's p."}, "notes": ["Our DFT code projects the states on free atoms' orbitals, made orthogonal by Löwdin's method, and our own script averages over energy, so counts and shares are approximate.", "A shell's centre is the mean energy of the middle 80% of its filled states, over all its element's atoms, and its marks are the means around their 10% and 90% points. Its count includes its share of the bonds, so a formally empty shell has one too.", "Energies are from the Fermi level, and states are counted down to −17 eV. A shell may have gaps between its marks, so its centre is a mean and needn't be a level. Weight in a distant band can pull a mark far out, and the centre too.", "Densities of states are of both spins, and are converged to about 5%, except beside narrow peaks and in dips. Those at the Fermi level are averaged over about 0.1 eV, so beside a steep edge they take in its tail.", "The rest of the states lies in shells that aren't named, such as most elements' outer s, or in no orbital, as between the atoms. Most metals' empty p shells aren't projected on, so their neighbours' counts and shares take in part of that weight."], "structure": {"cell": {"a": 19.122, "b": 29.575, "c": 3.633}, "sites": [["Zr", "4e", 0.25, 0.25, 0], ["Zr", "4g", 0.1065, 0, 0], ["Zr", "4g", 0.3836, 0, 0], ["Zr", "4h", 0.25, 0, 0.5], ["Zr", "4i", 0, 0.2216, 0], ["Zr", "4j", 0, 0.058, 0.5], ["Zr", "4j", 0, 0.3085, 0.5], ["Zr", "4j", 0, 0.4485, 0.5], ["Zr", "8p", 0.0806, 0.3815, 0], ["Zr", "8p", 0.0896, 0.1216, 0], ["Zr", "8p", 0.2476, 0.0828, 0], ["Zr", "8q", 0.1297, 0.2166, 0.5], ["Zr", "8q", 0.1891, 0.3304, 0.5], ["P", "4j", 0, 0.1557, 0.5], ["P", "8p", 0.107, 0.2855, 0], ["P", "8p", 0.2056, 0.1672, 0], ["P", "8q", 0.1444, 0.0631, 0.5], ["P", "8q", 0.1502, 0.431, 0.5]], "relaxed_in": "r²SCAN", "starting_structure": "a calculated one from the Materials Project"}, "values": {"filled_shells": {"Zr 4d": {"electrons_per_atom": 3.1, "centre_eV": -1.88, "lower_mark_eV": -5.8, "upper_mark_eV": -0.3}, "P 3p": {"electrons_per_atom": 3.7, "centre_eV": -3.9, "lower_mark_eV": -5.2, "upper_mark_eV": -2.3}}, "states_at_the_fermi_level_per_eV_per_atom": 0.67, "mean_states_per_eV_per_atom_in_ranges_from_the_fermi_level": {"−1.5 to 0 eV": 0.91, "−0.3 to 0 eV": 0.82, "0 to 0.3 eV": 0.67, "0 to 1.5 eV": 0.5}, "shares_at_the_fermi_level_percent": {"Zr 4d": 86, "P 3p": 5, "the rest": 10}, "states_at_the_fermi_level_per_eV_per_atom_of_its_element": {"Zr 4d": 0.87, "P 3p": 0.093}}, "ground_state": {"method": "r²SCAN", "program": "our DFT code", "energy_above_hull_meV_per_atom": 6, "magnetic_order": "none"}, "notes_on_the_results": {"notes": ["Within 1.5 eV of the Fermi level the density of states, per eV and atom and averaged over about 0.1 eV, is highest (1.03) at −0.50 eV. It stays above half of that from −1.58 to +0.42 eV, which reaches beyond those 1.5 eV. Within 1.5 eV of the Fermi level it is lowest (0.36) at +0.95 eV."]}, "run_times": {"this_property": ["Our DFT code, r²SCAN single point with density of states (54 atoms, 90 k-points, 288-point k-mesh for the density of states): 9.6 min on 16 vCPUs (AMD EPYC)."]}}